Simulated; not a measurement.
{"title": "GaCl₃(g) → GaCl₂* + Cl*, at two atoms of one trimer (bare As and bare As) on InAs(111)B-2×2", "sort": "dissociative adsorption", "process": "epitaxy on InAs from the vapour, or its doping, pretreatment or contamination", "equation": "GaCl₃(g) → GaCl₂* + Cl*", "surface": "InAs(111)B-2×2: one As trimer and one rest atom in each 2×2 unit. It is clean. The site is two atoms of one trimer (As and As), which are bare. In the equation, * marks a group on the surface.", "molecules": ["gallium trichloride"], "series": [{"series": "dissociative adsorption, as the reaction changes (crystal: InAs; face: (111)B-2×2; cover of the other sites: none; at two atoms of one trimer (bare As and bare As))", "what_changes": "the reaction", "here": "GaCl₃(g) → GaCl₂* + Cl*"}, {"series": "dissociative adsorption, as the crystal changes (reaction: GaCl₃(g) → GaCl₂* + Cl*; face: (111)B-2×2; cover of the other sites: none; at two atoms of one trimer (bare As and bare As))", "what_changes": "the crystal", "here": "InAs"}, {"series": "dissociative adsorption, as the face changes (reaction: GaCl₃(g) → GaCl₂* + Cl*; crystal: InAs; cover of the other sites: none)", "what_changes": "the face", "here": "(111)B-2×2, at two atoms of one trimer (bare As and bare As)"}], "method": {"slab": "The slab has 6 atomic layers, and was built at the bulk's r²SCAN+rVV10 lattice constants. Its lowest two layers are held, as is the underside's ending of H on three dangling bonds in four and AsH₃ on the fourth. The top's reconstruction and cover were chosen, and weren't tested against others. For this record DFT relaxed all but the 45 held atoms of the slab's 102 (In₃₆As₄₈H₁₈), in a periodic cell of 14.90 by 14.90 Å at 60° (1.92 nm²) that is 30 Å high.", "dft": "Plane-wave PAW DFT in our DFT code, with a cutoff of 510 eV (around which the plane waves fade out), a 2×2 mesh of k-points shifted from Γ by 0.5 and 0.5 of a step, Gaussian smearing of 0.02 eV and a dipole correction. Each gas is one molecule in a box, at the same cutoff. Structures were converged on r²SCAN+rVV10's own forces, to 0.03 eV/Å unless a doubt says otherwise, by our optimiser, in which a learned potential only chooses the next point. Each energy is then a single point with a search for lower electronic states, magnetic ones included. The values in HSE06-D3(BJ), rev-vdW-DF2 and RPBE are such single points on r²SCAN+rVV10's structures, and not those methods' own minima or saddles. RPBE has no dispersion term, so can put a state that dispersion binds, as it does a large adsorbed molecule, far too high.", "search": "Paths were searched with the potential PET-MAD (PET-MAD-S 1.6, learned from r²SCAN without spin), with D3(BJ) added. From 2 choices of reacting atoms it relaxed 112 poses with the bonds half made, tried to climb from 16 of them to saddles, and drove the bonds from 10 other starts, and found 21 paths, repeats included. 2 of the lowest paths were then tried in DFT. The record gives one that runs downhill from the gas if there is one, and otherwise the lowest, preferring those without side reactions. Each saddle has a negative curvature in DFT, and was followed down on both sides. A lower path, or another reaction altogether, may exist. Any barrier between the gas and the path's start wasn't searched for in DFT.", "zero_point_terms": "They are harmonic, from the vibrations of 9 atoms at and around the reacting bonds, with all the others held. Each is for r²SCAN+rVV10's own states, and needn't suit a method whose value is between others.", "warnings": "The optimiser's points go through the program's interface for dynamics, which can warn of a trajectory's energy whenever the search jumps to an unrelated structure. A real change of electronic state at a given structure shows against its single point, and is then listed as a doubt."}, "known_errors": ["This sort of step missed our check against measurements. Against 3 measured activation energies of hydrides' and HCl's sticking on Si(001) and Ge(001), with zero-point terms added and the lowest of our mechanisms for each, r²SCAN+rVV10 was off by 0.33 eV on average (98% of their mean size), and too low in each. On the same structures the error was 0.26 eV (77%) in HSE06-D3(BJ), 0.21 eV (62%) in rev-vdW-DF2, 0.19 eV (57%) in RPBE. An apparent activation energy of sticking is only a rough measure of the saddle's energy from the gas.", "In 94 random steps of this kind, a second search with two to four times the tries found a path more than 0.1 eV lower, or one with no barrier, in 6, where barriers averaged 1.0 eV. Six slower ones hadn't ended, and neither search can find a mechanism that wasn't among its routes.", "On our structures, mostly of non-metals, VASP's single points repeated 133 of r²SCAN+rVV10's barriers to 0.008 eV on average (1% of their mean size), and 159 reaction energies to 0.012 eV (1%). A finer k-mesh moved such values by under 0.01 eV on average (under 1%), and by 0.17 eV at most.", "Energies are electronic ones, extrapolated to no smearing, with no zero-point, thermal or entropy terms and no spin–orbit coupling. They hold for this slab and coverage, and the slab's size wasn't varied for this case."], "reacting_bonds": {"site_and_mechanism": "GaCl₂ goes to a surface As atom and Cl to the other", "bonds_to_form": ["Ga103–As98", "Cl104–As97"], "bonds_to_break": ["Ga103–Cl104"], "bonds_free_to_break_or_stay": ["As97–As98"]}, "outcome": "One saddle was found on the path.", "values": [{"quantity": "barrier", "definition": "The energy of the saddle less that of the path's start.", "eV": {"r²SCAN+rVV10": 1.41, "HSE06-D3(BJ)": 1.5, "rev-vdW-DF2": 1.18, "RPBE": 1.25}, "agreement": "The slab's 3 methods with dispersion span 0.32 eV, or 23% of r²SCAN+rVV10's value.", "zero_point_term_to_add_eV": {"r²SCAN+rVV10": -0.02}}, {"quantity": "saddle's energy from the gas", "definition": "The energy of the saddle less that of the reactants apart. It's negative where the saddle lies below the gas's level.", "eV": {"r²SCAN+rVV10": 0.38, "HSE06-D3(BJ)": 0.23, "rev-vdW-DF2": 0.29, "RPBE": 1.18}, "agreement": "The slab's 3 methods with dispersion agree on the sign, and span 0.15 eV, or 39% of r²SCAN+rVV10's value. RPBE, without dispersion, has the same sign as r²SCAN+rVV10.", "zero_point_term_to_add_eV": {"r²SCAN+rVV10": -0.01}}, {"quantity": "reverse barrier", "definition": "The energy of the saddle less that of the path's end.", "eV": {"r²SCAN+rVV10": 0.83, "HSE06-D3(BJ)": 0.95, "rev-vdW-DF2": 0.71, "RPBE": 0.77}, "agreement": "The slab's 3 methods with dispersion span 0.24 eV, or 29% of r²SCAN+rVV10's value.", "zero_point_term_to_add_eV": {"r²SCAN+rVV10": -0.02}}, {"quantity": "adsorption energy", "definition": "The energy of the path's start less that of the reactants apart. It's negative where the gas binds, before it reacts. Only places near the reacting sites were searched.", "eV": {"r²SCAN+rVV10": -1.03, "HSE06-D3(BJ)": -1.27, "rev-vdW-DF2": -0.9, "RPBE": -0.07}, "agreement": "The slab's 3 methods with dispersion agree on the sign, and span 0.37 eV, or 36% of r²SCAN+rVV10's value. RPBE, without dispersion, has the same sign as r²SCAN+rVV10.", "zero_point_term_to_add_eV": {"r²SCAN+rVV10": 0.02}}, {"quantity": "reaction energy", "definition": "The energy of the path's end less that of the reactants apart. It's negative where the step releases energy. The product is the minimum in which this path ends, and may not be the lowest.", "eV": {"r²SCAN+rVV10": -0.45, "HSE06-D3(BJ)": -0.72, "rev-vdW-DF2": -0.43, "RPBE": 0.4}, "agreement": "The slab's 3 methods with dispersion agree on the sign, and span 0.29 eV, or 64% of r²SCAN+rVV10's value. RPBE, without dispersion, has the opposite sign to r²SCAN+rVV10.", "zero_point_term_to_add_eV": {"r²SCAN+rVV10": 0.01}}], "rate_constants": {"about": "log₁₀ of rates in s⁻¹ over one saddle at one site, by harmonic transition-state theory. Each takes its method's energies, and r²SCAN+rVV10's quantum vibrations of the atoms that the zero-point terms cover, with those under 50 cm⁻¹ raised to that. The spread is that of the methods with dispersion. It isn't the whole error, since tunnelling, other paths, anharmonic motion and the other atoms' entropy are left out. None is given where a barrier is too low for the theory, or from a molecule that the method binds by under 3kT. They haven't been checked against measurements, and aren't rates of growth or etching.", "tables": [{"of": "From the gas over the saddle. It's for a free site and an ideal gas at 1 Torr, and holds while adsorbed molecules mostly desorb again. None is given where they would mostly fill the site.", "rates": [{"celsius": 400, "log10_per_second": {"r²SCAN+rVV10": -1.6, "HSE06-D3(BJ)": -0.5, "rev-vdW-DF2": -0.9, "RPBE": -7.6}, "spread_in_decades": 1.1}, {"celsius": 550, "log10_per_second": {"r²SCAN+rVV10": -0.9, "HSE06-D3(BJ)": 0.0, "rev-vdW-DF2": -0.4, "RPBE": -5.8}, "spread_in_decades": 0.9}, {"celsius": 700, "log10_per_second": {"r²SCAN+rVV10": -0.4, "HSE06-D3(BJ)": 0.3, "rev-vdW-DF2": 0.1, "RPBE": -4.5}, "spread_in_decades": 0.7}]}, {"of": "From the path's start over the saddle. The molecule can desorb instead, so this doesn't rank gases by how readily they react.", "rates": [{"celsius": 400, "log10_per_second": {"r²SCAN+rVV10": 2.5, "HSE06-D3(BJ)": 1.8, "rev-vdW-DF2": 4.1, "RPBE": null}, "spread_in_decades": 2.3}, {"celsius": 550, "log10_per_second": {"r²SCAN+rVV10": 4.4, "HSE06-D3(BJ)": 3.8, "rev-vdW-DF2": 5.8, "RPBE": null}, "spread_in_decades": 2.0}, {"celsius": 700, "log10_per_second": {"r²SCAN+rVV10": 5.7, "HSE06-D3(BJ)": 5.2, "rev-vdW-DF2": 6.9, "RPBE": null}, "spread_in_decades": 1.7}]}, {"of": "Backwards from the path's end over the saddle.", "rates": [{"celsius": 400, "log10_per_second": {"r²SCAN+rVV10": 6.7, "HSE06-D3(BJ)": 5.8, "rev-vdW-DF2": 7.6, "RPBE": 7.1}, "spread_in_decades": 1.8}, {"celsius": 550, "log10_per_second": {"r²SCAN+rVV10": 7.9, "HSE06-D3(BJ)": 7.1, "rev-vdW-DF2": 8.6, "RPBE": 8.2}, "spread_in_decades": 1.5}, {"celsius": 700, "log10_per_second": {"r²SCAN+rVV10": 8.6, "HSE06-D3(BJ)": 8.0, "rev-vdW-DF2": 9.2, "RPBE": 8.9}, "spread_in_decades": 1.2}]}]}, "notes": ["A separate search over sites and conformers found no product of this equation alone that lies more than 0.05 eV below this path's."], "states": {"about": "All of these are r²SCAN+rVV10's, unless a key names another method. An atom's number is its place in the cell, and a bonded neighbour is any atom within about 1.3 times the sum of the covalent radii, which at a saddle can be a mere contact. Energies count from the surface before the step, with any arriving gas far away. An imaginary wavenumber is from DFT's curvature along a direction that the optimiser's model gave, so its size is a lower limit. Bader's charges are left out where their basins were doubtful, and on a slab with covalent bonds between like atoms, where their signs can mislead. Löwdin's are on another scale, and are too positive by the electrons that their orbitals miss, as their mean shows. A slab's gap and edges are those of the whole thin slab at its k-points, surface states and underside included, so they aren't the material's own. Those points omit Γ, so they can overstate even the slab's gap, and serve only to compare states. Where a molecule has no bound empty level, its LUMO is a state of its box. The dipole is the whole cell's, and is positive where its positive end is on top.", "in_order": [{"state": "the surface before the step", "is": "a minimum", "lengths_Å": {"As97–As98": 2.49}, "bonded_neighbours_Å": {"As97": "As4 2.45, As98 2.49, As99 2.50", "As98": "As6 2.45, As99 2.49, As97 2.49"}, "loewdin_charges_e": {"As97": 0.08, "As98": 0.08, "mean of all atoms": 0.03}, "gap_eV": {"r²SCAN+rVV10": 1.37, "HSE06-D3(BJ)": 1.68}, "band_edges_from_the_vacuum_eV": {"r²SCAN+rVV10": {"highest_filled": -5.44, "lowest_empty": -4.07}, "HSE06-D3(BJ)": {"highest_filled": -5.61, "lowest_empty": -3.93}}, "dipole_e_Å": -1.62}, {"state": "the arriving gas", "is": "a molecule of GaCl₃", "lengths_Å": {"Ga103–Cl104": 2.1}, "bonded_neighbours_Å": {"Ga103": "Cl104 2.10, Cl105 2.10, Cl106 2.10", "Cl104": "Ga103 2.10"}, "loewdin_charges_e": {"Ga103": 0.85, "Cl104": -0.21, "mean of all atoms": 0.05}, "homo_lumo_gap_eV": {"r²SCAN+rVV10": 5.66, "HSE06-D3(BJ)": 6.6}}, {"state": "the path's start", "is": "a minimum", "energy_eV": -1.03, "lengths_Å": {"Ga103–As98": 4.25, "Cl104–As97": 3.55, "Ga103–Cl104": 2.18, "As97–As98": 2.46}, "bonded_neighbours_Å": {"As97": "As4 2.41, As98 2.46, As99 2.47, Ga103 2.54", "As98": "As6 2.44, As97 2.46, As99 2.53", "Ga103": "Cl106 2.13, Cl105 2.15, Cl104 2.18, As97 2.54", "Cl104": "Ga103 2.18"}, "loewdin_charges_e": {"As97": 0.16, "As98": 0.12, "Ga103": 0.62, "Cl104": -0.29, "mean of all atoms": 0.03}, "gap_eV": {"r²SCAN+rVV10": 1.37, "HSE06-D3(BJ)": 1.68}, "dipole_e_Å": -2.17, "other_bonds_since_the_reactants": "As97–Ga103 formed"}, {"state": "the saddle", "is": "a saddle", "energy_eV": 0.38, "lengths_Å": {"Ga103–As98": 2.61, "Cl104–As97": 2.56, "Ga103–Cl104": 3.03, "As97–As98": 3.0}, "angles_deg": {"Cl104–Ga103–As98": 123, "As97–As98–Ga103": 52, "Ga103–Cl104–As97": 51, "As98–As97–Cl104": 127}, "imaginary_wavenumber_per_cm": 121, "bonded_neighbours_Å": {"As97": "As4 2.41, As99 2.72, As98 3.00, Ga103 2.46, Cl104 2.56", "As98": "As99 2.40, As6 2.42, As97 3.00, Ga103 2.61", "Ga103": "Cl105 2.13, Cl106 2.14, As97 2.46, As98 2.61", "Cl104": "As97 2.56"}, "loewdin_charges_e": {"As97": 0.3, "As98": 0.15, "Ga103": 0.53, "Cl104": -0.41, "mean of all atoms": 0.03}, "gap_eV": {"r²SCAN+rVV10": 1.2, "HSE06-D3(BJ)": 1.58}, "dipole_e_Å": -2.2, "other_bonds_since_the_reactants": "As97–Ga103 formed"}, {"state": "the path's end", "is": "a minimum", "energy_eV": -0.45, "lengths_Å": {"Ga103–As98": 2.43, "Cl104–As97": 2.21, "Ga103–Cl104": 4.28, "As97–As98": 3.42}, "bonded_neighbours_Å": {"As97": "Cl104 2.21, As4 2.43, As99 2.53, Ga103 2.68", "As98": "Ga103 2.43, As6 2.47, As99 2.48", "Ga103": "Cl105 2.15, Cl106 2.16, As98 2.43, As97 2.68", "Cl104": "As97 2.21"}, "loewdin_charges_e": {"As97": 0.4, "As98": 0.03, "Ga103": 0.48, "Cl104": -0.21, "mean of all atoms": 0.03}, "gap_eV": {"r²SCAN+rVV10": 1.39, "HSE06-D3(BJ)": 1.7}, "dipole_e_Å": -2.14, "other_bonds_since_the_reactants": "As97–Ga103 formed"}]}, "structures": {"about": "Positions in Å of the reacting groups and the atoms that hold them, with the vacuum along +z. The slab is periodic in its plane, so two bonded atoms may be printed a cell apart. The minima and saddles are r²SCAN+rVV10's.", "the path's start": "As4 8.76 2.25 16.73; As6 12.31 4.31 16.87; As97 9.26 3.09 18.93; As98 11.40 4.28 19.13; As99 9.22 5.54 19.16; Ga103 8.72 1.41 20.76; Cl104 7.37 0.15 19.60; Cl105 10.59 0.43 21.14; Cl106 7.81 2.51 22.35", "the saddle": "As4 8.80 2.22 16.81; As6 12.31 4.32 16.91; As97 8.95 2.88 19.12; As98 11.36 4.66 19.11; As99 9.15 5.59 19.12; Ga103 10.91 2.54 20.57; Cl104 8.87 0.42 19.83; Cl105 12.73 1.43 20.70; Cl106 10.14 3.26 22.44", "the path's end": "As4 8.74 2.19 16.78; As6 12.36 4.37 16.96; As97 9.09 2.94 19.06; As98 11.63 5.22 19.16; As99 9.17 5.46 19.17; Ga103 11.35 3.20 20.48; Cl104 7.20 2.25 20.00; Cl105 12.94 1.76 20.57; Cl106 10.33 3.54 22.35"}, "run_times": ["relaxations with the learned potential PET-MAD and D3(BJ) (102 atoms): 26 s on 8 vCPUs (AMD EPYC).", "search for the step's paths with the learned potential PET-MAD and D3(BJ) (106 atoms): 1,416 s on 16 vCPUs (AMD EPYC).", "r²SCAN+rVV10 relaxation in our DFT code, with the learned potential PET-MAD choosing the steps, 4 runs (102 to 106 atoms): 94 to 369 s each on 16 vCPUs (AMD EPYC, Intel Xeon).", "r²SCAN+rVV10 single point in our DFT code, with a search for lower electronic states, 7 runs (102 to 106 atoms): 210 to 508 s each on 16 vCPUs (AMD EPYC, AMD EPYC 9755, Intel Xeon, Intel Xeon 6975P-C, Intel Xeon Platinum 8488C).", "r²SCAN+rVV10 relaxation of a molecule in our DFT code, with the learned potential PET-MAD choosing the steps (4 atoms): 15 s on 8 vCPUs (AMD EPYC).", "r²SCAN+rVV10 single point of a molecule in our DFT code, with a search for lower electronic states (4 atoms): 17 s on 8 vCPUs (AMD EPYC).", "r²SCAN+rVV10 search for saddles and their ends in our DFT code, with the learned potential PET-MAD choosing the steps (106 atoms): 3,063 s on 16 vCPUs (Intel Xeon).", "rev-vdW-DF2 single point of a molecule in our DFT code, with a search for lower electronic states (4 atoms): 13 s on 8 vCPUs (AMD EPYC).", "RPBE single point of a molecule in our DFT code, with a search for lower electronic states (4 atoms): 8 s on 8 vCPUs (AMD EPYC).", "HSE06-D3(BJ) single point of a molecule in our DFT code, with a search for lower electronic states (4 atoms): 15 s on 8 vCPUs (AMD EPYC).", "rev-vdW-DF2 single point in our DFT code, with a search for lower electronic states (102 atoms): 129 s on 16 vCPUs (AMD EPYC).", "RPBE single point in our DFT code, with a search for lower electronic states (102 atoms): 130 s on 16 vCPUs (AMD EPYC).", "HSE06-D3(BJ) single point in our DFT code, with a search for lower electronic states (102 atoms): 40 s on one H200.", "rev-vdW-DF2 single points on 3 structures in our DFT code, with a search for lower electronic states (106 atoms): 880 s on 16 vCPUs (AMD EPYC 9755).", "RPBE single points on 3 structures in our DFT code, with a search for lower electronic states (106 atoms): 841 s on 16 vCPUs (AMD EPYC 9755).", "HSE06-D3(BJ) single points on 3 structures in our DFT code, with a search for lower electronic states (106 atoms): 118 s on one H100.", "r²SCAN+rVV10 force constants by finite differences in our DFT code, 4 runs (102 to 106 atoms): 700 to 3,764 s each on 16 vCPUs (AMD EPYC, Intel Xeon 6975P-C, Intel Xeon Platinum 8488C).", "r²SCAN+rVV10 force constants by finite differences in our DFT code (4 atoms): 50 s on 8 vCPUs (AMD EPYC).", "search for the lowest product with the learned potential PET-MAD and D3(BJ) (106 atoms): 445 s on 16 vCPUs (AMD EPYC)."]}